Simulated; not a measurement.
{"formula": "NaCa2ReO6", "space_group": "P2_1/c", "property": "Bader charges", "method": {"name": "r²SCAN, with Bader's analysis of the density", "program": "our DFT code", "known_error": "In our tests on over 100 crystals, our DFT code's and VASP's mean charges of an element differed by 0.01 e in the median, and by about 0.3 e at most, in perchlorates, where our DFT code's match a calculation with all the electrons."}, "notes": ["A Bader charge is not an oxidation state: in a salt it's usually smaller, and in an alloy it also counts how the atoms share the space.", "Our own script averages the atoms' charges, and gives any maximum of the density on a bond between two like atoms of a non-metal or metalloid to those atoms.", "The values leave out spin–orbit coupling.", "The remaining notes are on the crystal's structure and ground state.", "The gap in r²SCAN is typically 20 to 30% too narrow, by our tests."], "values": {"mean_charges_e": {"Na": 0.87, "Ca": 1.62, "Re": 3.12, "O": -1.21}, "mean_basin_volumes_Å3": {"Na": 7.5, "Ca": 11.8, "Re": 8.4, "O": 14.1}}, "structure": {"cell": {"a": 5.45, "b": 5.799, "c": 9.473, "beta": 123.9}, "sites": [["Na", "2a", 0, 0, 0], ["Ca", "4e", 0.221, 0.0671, 0.7419], ["Re", "2d", 0.5, 0, 0.5], ["O", "4e", 0.1705, 0.1712, 0.4518], ["O", "4e", 0.2669, 0.7311, 0.4255], ["O", "4e", 0.3981, 0.0559, 0.2785]], "relaxed_in": "r²SCAN", "starting_structure": "a calculated one from the Alexandria database"}, "ground_state": {"method": "r²SCAN", "program": "our DFT code", "energy_above_hull_meV_per_atom": 0, "magnetic_order": "none"}, "run_times": {"this_property": ["Our DFT code, r²SCAN single point with Bader charges (20 atoms, 160 k-points): 25 s on 16 vCPUs (Intel Xeon)."]}}